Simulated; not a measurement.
{"series": "Core levels after adsorption of acetone on hydroxylated crystalline oxides", "what_changes": "the oxide", "about": "These values are gathered from the members' own records, and the series may have further members that aren't given here. A pair of members is compared in the methods that have both. The methods disagree on it if two put it in opposite orders, each by more than any stated margin, and it's otherwise too close to tell if one is within that margin. Signs are counted likewise. A percentage is null where the mean size is within the margin. Agreement between methods doesn't show that they're right.", "quantities": [{"quantity": "O 1s binding energy from the clean face's vacuum level, in eV", "methods_and_checks": ["Plane-wave PAW DFT in VASP 6.6.1, as the difference of total energies with and without a core hole, corrected on a surface for the hole's periodic images. Each functional takes the same structure, which r²SCAN+rVV10 in our DFT code relaxed, mostly from a learned potential's proposal. Each element's binding energies are tied to one measured line, so the functionals' agreement on their size shows little, and it's their changes between members that test them. The runs have a frozen core, and on our test molecules r²SCAN's 2p shifts of Al, Si, P and S were on average 6 to 7% larger than all-electron PySCF's, by up to 0.6 eV, and some metals' were off by as large a share or more. A small shift whose initial- and final-state parts nearly cancel can be off by a larger one. A member with unlike atoms of an element gives the sort that its note names. Unless the quantity names an element, that atom can be of another element from one member to the next, as the one that binds comes first. Outside metals each face has its own zero, its vacuum level, so a change of binding energy between faces includes that of their potentials, and spectra wouldn't show it as it stands. Members can differ in their site and coverage, and their own records have the known errors."], "members": [{"member": "α-cristobalite SiO₂(101) with 4.9 single silanols per nm²", "note": "1s of O in acetone (which has no bond to the surface), bonded to C; its sort is unchecked against measurements", "r²SCAN": 538.4, "HSE06": 538.4, "PBEsol": 538.46}, {"member": "hydroxylated monoclinic ZrO₂(-111), with 4.5 bridging OH per nm²", "note": "1s of O in acetone, bonded to C, and to Zr of the surface; its sort is unchecked against measurements", "r²SCAN": 535.27, "HSE06": 535.22, "PBEsol": 535.39}, {"member": "hydroxylated monoclinic HfO₂(-111), with 2.3 terminal OH and 2.3 bridging OH per nm²", "note": "1s of O in acetone, bonded to C, and to Hf of the surface; its sort is unchecked against measurements", "r²SCAN": 536.02, "HSE06": 535.99, "PBEsol": 536.11}], "agreement": {"margin": 0.1, "all methods": {"on_each_member's_sign": {"agree": 3, "disagree": 0}, "on_each_pair's_order": {"agree": 3, "disagree": 0}}, "HSE06 against r²SCAN": {"on_each_member's_sign": {"agree": 3, "disagree": 0}, "on_each_pair's_order": {"agree": 3, "disagree": 0}, "mean_difference": -0.0267, "mean_absolute_difference_as_percent_of_the_mean_size": 0.0, "mean_absolute_difference_in_changes_between_members_as_percent_of_their_mean_size": 1.6}, "PBEsol against r²SCAN": {"on_each_member's_sign": {"agree": 3, "disagree": 0}, "on_each_pair's_order": {"agree": 3, "disagree": 0}, "mean_difference": 0.09, "mean_absolute_difference_as_percent_of_the_mean_size": 0.0, "mean_absolute_difference_in_changes_between_members_as_percent_of_their_mean_size": 1.9}}}, {"quantity": "shift from free acetone's O bonded to C, in eV", "methods_and_checks": ["Plane-wave PAW DFT in VASP 6.6.1, as the difference of total energies with and without a core hole, corrected on a surface for the hole's periodic images. Each functional takes the same structure, which r²SCAN+rVV10 in our DFT code relaxed, mostly from a learned potential's proposal. Each element's binding energies are tied to one measured line, so the functionals' agreement on their size shows little, and it's their changes between members that test them. The runs have a frozen core, and on our test molecules r²SCAN's 2p shifts of Al, Si, P and S were on average 6 to 7% larger than all-electron PySCF's, by up to 0.6 eV, and some metals' were off by as large a share or more. A small shift whose initial- and final-state parts nearly cancel can be off by a larger one. A member with unlike atoms of an element gives the sort that its note names. Unless the quantity names an element, that atom can be of another element from one member to the next, as the one that binds comes first. Outside metals each face has its own zero, its vacuum level, so a change of binding energy between faces includes that of their potentials, and spectra wouldn't show it as it stands. Members can differ in their site and coverage, and their own records have the known errors."], "members": [{"member": "α-cristobalite SiO₂(101) with 4.9 single silanols per nm²", "note": "1s of O in acetone (which has no bond to the surface), bonded to C; counted from free acetone's O bonded to C; its sort is unchecked against measurements", "r²SCAN": 0.62, "HSE06": 0.6, "PBEsol": 0.58}, {"member": "hydroxylated monoclinic ZrO₂(-111), with 4.5 bridging OH per nm²", "note": "1s of O in acetone, bonded to C, and to Zr of the surface; counted from free acetone's O bonded to C; its sort is unchecked against measurements", "r²SCAN": -2.51, "HSE06": -2.57, "PBEsol": -2.5}, {"member": "hydroxylated monoclinic HfO₂(-111), with 2.3 terminal OH and 2.3 bridging OH per nm²", "note": "1s of O in acetone, bonded to C, and to Hf of the surface; counted from free acetone's O bonded to C; its sort is unchecked against measurements", "r²SCAN": -1.76, "HSE06": -1.8, "PBEsol": -1.78}], "agreement": {"margin": 0.1, "all methods": {"on_each_member's_sign": {"agree": 3, "disagree": 0}, "on_each_pair's_order": {"agree": 3, "disagree": 0}}, "HSE06 against r²SCAN": {"on_each_member's_sign": {"agree": 3, "disagree": 0}, "on_each_pair's_order": {"agree": 3, "disagree": 0}, "mean_difference": -0.04, "mean_absolute_difference_as_percent_of_the_mean_size": 2.5, "mean_absolute_difference_in_changes_between_members_as_percent_of_their_mean_size": 1.3}, "PBEsol against r²SCAN": {"on_each_member's_sign": {"agree": 3, "disagree": 0}, "on_each_pair's_order": {"agree": 3, "disagree": 0}, "mean_difference": -0.0167, "mean_absolute_difference_as_percent_of_the_mean_size": 1.4, "mean_absolute_difference_in_changes_between_members_as_percent_of_their_mean_size": 1.6}}}, {"quantity": "C 1s binding energy from the clean face's vacuum level, in eV", "methods_and_checks": ["Plane-wave PAW DFT in VASP 6.6.1, as the difference of total energies with and without a core hole, corrected on a surface for the hole's periodic images. Each functional takes the same structure, which r²SCAN+rVV10 in our DFT code relaxed, mostly from a learned potential's proposal. Each element's binding energies are tied to one measured line, so the functionals' agreement on their size shows little, and it's their changes between members that test them. The runs have a frozen core, and on our test molecules r²SCAN's 2p shifts of Al, Si, P and S were on average 6 to 7% larger than all-electron PySCF's, by up to 0.6 eV, and some metals' were off by as large a share or more. A small shift whose initial- and final-state parts nearly cancel can be off by a larger one. A member with unlike atoms of an element gives the sort that its note names. Unless the quantity names an element, that atom can be of another element from one member to the next, as the one that binds comes first. Outside metals each face has its own zero, its vacuum level, so a change of binding energy between faces includes that of their potentials, and spectra wouldn't show it as it stands. Members can differ in their site and coverage, and their own records have the known errors."], "members": [{"member": "α-cristobalite SiO₂(101) with 4.9 single silanols per nm²", "note": "1s of C in acetone (which has no bond to the surface), bonded to O and 2 C; its own record has a doubt; its sort is unchecked against measurements. Its energy was slow to settle, probably as electrons drifted into a level that the hole pulls down, so every functional's value may include some or all of that transfer.", "HSE06": 294.32, "PBEsol": 294.03}, {"member": "hydroxylated monoclinic ZrO₂(-111), with 4.5 bridging OH per nm²", "note": "1s of C in acetone, bonded to O and 2 C, and to O of the surface; its sort is unchecked against measurements", "r²SCAN": 292.45, "HSE06": 292.58, "PBEsol": 292.45}, {"member": "hydroxylated monoclinic HfO₂(-111), with 2.3 terminal OH and 2.3 bridging OH per nm²", "note": "1s of C in acetone, bonded to O and 2 C, and to O of the surface; its sort is unchecked against measurements", "r²SCAN": 293.18, "HSE06": 293.35, "PBEsol": 293.15}]}, {"quantity": "shift from free acetone's C bonded to O and 2 C, in eV", "methods_and_checks": ["Plane-wave PAW DFT in VASP 6.6.1, as the difference of total energies with and without a core hole, corrected on a surface for the hole's periodic images. Each functional takes the same structure, which r²SCAN+rVV10 in our DFT code relaxed, mostly from a learned potential's proposal. Each element's binding energies are tied to one measured line, so the functionals' agreement on their size shows little, and it's their changes between members that test them. The runs have a frozen core, and on our test molecules r²SCAN's 2p shifts of Al, Si, P and S were on average 6 to 7% larger than all-electron PySCF's, by up to 0.6 eV, and some metals' were off by as large a share or more. A small shift whose initial- and final-state parts nearly cancel can be off by a larger one. A member with unlike atoms of an element gives the sort that its note names. Unless the quantity names an element, that atom can be of another element from one member to the next, as the one that binds comes first. Outside metals each face has its own zero, its vacuum level, so a change of binding energy between faces includes that of their potentials, and spectra wouldn't show it as it stands. Members can differ in their site and coverage, and their own records have the known errors."], "members": [{"member": "α-cristobalite SiO₂(101) with 4.9 single silanols per nm²", "note": "1s of C in acetone (which has no bond to the surface), bonded to O and 2 C; counted from free acetone's C bonded to O and 2 C; its own record has a doubt; its sort is unchecked against measurements. Its energy was slow to settle, probably as electrons drifted into a level that the hole pulls down, so every functional's value may include some or all of that transfer.", "HSE06": 0.49, "PBEsol": 0.33}, {"member": "hydroxylated monoclinic ZrO₂(-111), with 4.5 bridging OH per nm²", "note": "1s of C in acetone, bonded to O and 2 C, and to O of the surface; counted from free acetone's C bonded to O and 2 C; its sort is unchecked against measurements", "r²SCAN": -1.25, "HSE06": -1.26, "PBEsol": -1.25}, {"member": "hydroxylated monoclinic HfO₂(-111), with 2.3 terminal OH and 2.3 bridging OH per nm²", "note": "1s of C in acetone, bonded to O and 2 C, and to O of the surface; counted from free acetone's C bonded to O and 2 C; its sort is unchecked against measurements", "r²SCAN": -0.52, "HSE06": -0.48, "PBEsol": -0.55}]}, {"quantity": "shift from free acetone's C bonded to 3 H and C, in eV", "methods_and_checks": ["Plane-wave PAW DFT in VASP 6.6.1, as the difference of total energies with and without a core hole, corrected on a surface for the hole's periodic images. Each functional takes the same structure, which r²SCAN+rVV10 in our DFT code relaxed, mostly from a learned potential's proposal. Each element's binding energies are tied to one measured line, so the functionals' agreement on their size shows little, and it's their changes between members that test them. The runs have a frozen core, and on our test molecules r²SCAN's 2p shifts of Al, Si, P and S were on average 6 to 7% larger than all-electron PySCF's, by up to 0.6 eV, and some metals' were off by as large a share or more. A small shift whose initial- and final-state parts nearly cancel can be off by a larger one. A member with unlike atoms of an element gives the sort that its note names. Unless the quantity names an element, that atom can be of another element from one member to the next, as the one that binds comes first. Outside metals each face has its own zero, its vacuum level, so a change of binding energy between faces includes that of their potentials, and spectra wouldn't show it as it stands. Members can differ in their site and coverage, and their own records have the known errors."], "members": [{"member": "α-cristobalite SiO₂(101) with 4.9 single silanols per nm²", "note": "1s of C in acetone (which has no bond to the surface), bonded to 3 H and C; counted from free acetone's C bonded to 3 H and C; its sort is unchecked against measurements", "r²SCAN": 0.05, "HSE06": 0.04, "PBEsol": -0.01}, {"member": "hydroxylated monoclinic ZrO₂(-111), with 4.5 bridging OH per nm²", "note": "1s of C in acetone, bonded to 3 H and C; counted from free acetone's C bonded to 3 H and C; its sort is unchecked against measurements", "r²SCAN": -1.53, "HSE06": -1.55, "PBEsol": -1.54}, {"member": "hydroxylated monoclinic HfO₂(-111), with 2.3 terminal OH and 2.3 bridging OH per nm²", "note": "1s of C in acetone, bonded to 3 H and C; counted from free acetone's C bonded to 3 H and C; its sort is unchecked against measurements", "r²SCAN": -1.17, "HSE06": -1.17, "PBEsol": -1.21}], "agreement": {"margin": 0.1, "all methods": {"on_each_member's_sign": {"agree": 2, "disagree": 0, "too_close_to_tell": 1}, "on_each_pair's_order": {"agree": 3, "disagree": 0}}, "HSE06 against r²SCAN": {"on_each_member's_sign": {"agree": 2, "disagree": 0, "too_close_to_tell": 1}, "on_each_pair's_order": {"agree": 3, "disagree": 0}, "mean_difference": -0.01, "mean_absolute_difference_as_percent_of_the_mean_size": 1.1, "mean_absolute_difference_in_changes_between_members_as_percent_of_their_mean_size": 1.3}, "PBEsol against r²SCAN": {"on_each_member's_sign": {"agree": 2, "disagree": 0, "too_close_to_tell": 1}, "on_each_pair's_order": {"agree": 3, "disagree": 0}, "mean_difference": -0.0367, "mean_absolute_difference_as_percent_of_the_mean_size": 4.0, "mean_absolute_difference_in_changes_between_members_as_percent_of_their_mean_size": 3.2}}}, {"quantity": "shift from the substrate's own line, of a surface atom that the species has changed, in eV", "methods_and_checks": ["Plane-wave PAW DFT in VASP 6.6.1, as the difference of total energies with and without a core hole, corrected on a surface for the hole's periodic images. Each functional takes the same structure, which r²SCAN+rVV10 in our DFT code relaxed, mostly from a learned potential's proposal. Each element's binding energies are tied to one measured line, so the functionals' agreement on their size shows little, and it's their changes between members that test them. The runs have a frozen core, and on our test molecules r²SCAN's 2p shifts of Al, Si, P and S were on average 6 to 7% larger than all-electron PySCF's, by up to 0.6 eV, and some metals' were off by as large a share or more. A small shift whose initial- and final-state parts nearly cancel can be off by a larger one. A member with unlike atoms of an element gives the sort that its note names. Unless the quantity names an element, that atom can be of another element from one member to the next, as the one that binds comes first. Outside metals each face has its own zero, its vacuum level, so a change of binding energy between faces includes that of their potentials, and spectra wouldn't show it as it stands. Members can differ in their site and coverage, and their own records have the known errors."], "members": [{"member": "hydroxylated monoclinic ZrO₂(-111), with 4.5 bridging OH per nm²", "note": "3d5/2 of surface Zr bonded to 6 O, and to O of the species; its sort is unchecked against measurements", "r²SCAN": -0.13, "HSE06": -0.12, "PBEsol": -0.12}, {"member": "hydroxylated monoclinic HfO₂(-111), with 2.3 terminal OH and 2.3 bridging OH per nm²", "note": "4f7/2 of surface Hf bonded to 6 O, and to O of the species; its sort is unchecked against measurements", "r²SCAN": -0.02, "HSE06": -0.01, "PBEsol": -0.03}], "agreement": {"margin": 0.1, "all methods": {"on_each_member's_sign": {"agree": 1, "disagree": 0, "too_close_to_tell": 1}, "on_each_pair's_order": {"agree": 0, "disagree": 0, "too_close_to_tell": 1}}, "HSE06 against r²SCAN": {"on_each_member's_sign": {"agree": 1, "disagree": 0, "too_close_to_tell": 1}, "on_each_pair's_order": {"agree": 1, "disagree": 0}, "mean_difference": 0.01, "mean_absolute_difference_as_percent_of_the_mean_size": null, "mean_absolute_difference_in_changes_between_members_as_percent_of_their_mean_size": 0.0}, "PBEsol against r²SCAN": {"on_each_member's_sign": {"agree": 1, "disagree": 0, "too_close_to_tell": 1}, "on_each_pair's_order": {"agree": 0, "disagree": 0, "too_close_to_tell": 1}, "mean_difference": 0.0, "mean_absolute_difference_as_percent_of_the_mean_size": null, "mean_absolute_difference_in_changes_between_members_as_percent_of_their_mean_size": 18.2}}}]}